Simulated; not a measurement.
{"formula": "CrS2", "space_group": "R-3m", "property": "relaxed structure and formation energy", "method": {"name": "r²SCAN+rVV10", "program": "dft", "known_error": "On layered crystals in our tests, it missed measured formation enthalpies by 0.08 eV per atom and volumes by 1.9% on average. Its competing phases and elements may have used any of our builds. Put on one zero, their energies agreed within 0.13 meV per atom in nine of ten, but about one magnetic run in fifty ended in another state."}, "notes": ["A learned potential took the relaxation's first steps, and DFT finished it. No distortion of lower symmetry was looked for, except any that an order of spins or orbitals brings, so the crystal may be unstable against one.", "The hull is built from a list of measured and predicted phases of these elements, in the same method. Most of those were relaxed by a learned potential and then loosely by DFT, which in a few left the potential's cell as it was.", "In our tests the cohesive energies of 22 transition metals missed by 0.4 eV per atom on average, and a compound carries its elements' errors in proportion.", "The states at the Fermi level are averaged over about 0.1 eV.", "The formation energy is relative to antiferromagnetic bcc Cr and orthorhombic S₈.", "Without a U, r²SCAN+rVV10 can turn an insulating sulfide or selenide with moments into a metal, as r²SCAN did GaV₄S₈ in our tests, though most such metals had no gap in HSE06 either.", "r²SCAN+rVV10 can give a metal moments that are too large, or that the real one lacks, and can choose the wrong order.", "r²SCAN's large moments on Cr made several metals' volumes over 5% too large in our tests."], "caution": "Some of these results are doubtful; see the notes after them.", "structure": {"cell": {"a": 3.512, "c": 15.203}, "sites": [["Cr", "3a", 0, 0, 0], ["S", "6c", 0, 0, 0.4134]], "relaxed_in": "r²SCAN+rVV10", "before_relaxation": {"source": "a calculated one from the Materials Project", "space_group": "R-3m", "cell": {"a": 3.064, "c": 23.075}, "sites": [["Cr", "3a", 0, 0, 0], ["S", "6c", 0, 0, 0.3973]]}}, "values": {"formation_energy_eV_per_atom": -0.732, "energy_above_hull_meV_per_atom": 150, "cohesive_energy_eV_per_atom": 4.03, "band_gap_eV": 0.0, "states_at_fermi_level_per_eV_per_atom": 0.53, "unenhanced_sommerfeld_coefficient_mJ_per_K2_per_mol_of_atoms": 1.24, "density_g_per_cm3": 3.56, "volume_Å3_per_atom": 18.05, "magnetic_order": "ferromagnetic", "kind_of_order_is_decided_in_this_method": true, "net_moment_μB_per_formula_unit": 2.38, "dimensions_of_bonding": 2, "is_polar": false, "nearest_neighbours_Å": {"Cr–S": 2.36}, "neighbours": {"Cr": "6 S at 2.36 Å [CrS₆ octahedron, angles 84 to 96°]", "S": "3 Cr at 2.36 Å and 1 S at 2.63 Å"}, "shortest_distances_of_other_pairs_Å": {"Cr–Cr": 3.51}, "lowest_mixture_of_other_formulas": [{"formula": "Cr2S3", "space_group": "R-3", "share_of_atoms": 0.833, "formation_energy_eV_per_atom": -1.059, "structure_is_from": "the Materials Project"}, {"formula": "S", "share_of_atoms": 0.167}], "energy_above_that_mixture_meV_per_atom": 150}, "notes_on_the_results": {"notes": ["The crystal's relaxation moved far from the starting structure.", "Through its 6 S, Cr shares edges with 6 Cr.", "The strongest bonds, judged by their lengths, form layers, and the shortest contact between those is S–S at 2.63 Å.", "Another structure of this formula, one from the Materials Project in space group P-3m1, lies 30 meV per atom below the crystal. That structure has a formation energy of −0.762 eV per atom and 17.2 Å³ per atom, and is listed with 3 atoms in its primitive cell. On its own mesh of k-points, that structure's gap is zero in r²SCAN+rVV10 (a full calculation may find another magnetic order, and a gap that differs by about 1 eV)."]}, "run_times": {"relaxation_and_ground_state": ["The learned potential PET-OMat, first guess at the structure, which DFT may not use (3 atoms): 12 s on 4 vCPUs (AMD EPYC).", "r²SCAN+rVV10 single point, 12 runs: from 4 s (3 atoms, 675 k-points, light settings) to 9 s (3 atoms, 784 k-points, spin-polarised, light settings) on 4 vCPUs, summing to 78 s.", "r²SCAN+rVV10 single point, 7 runs (spin-polarised): from 6 s (6 atoms, 350 k-points, light settings) to 12 s (12 atoms, 400 k-points, light settings) on 16 vCPUs, summing to 63 s.", "r²SCAN+rVV10 relaxation, 10 runs (spin-polarised): from 7 s (3 atoms, 864 k-points, 5 steps) to 26 s (12 atoms, 225 k-points, 12 steps) on 16 vCPUs (AMD EPYC), summing to 2.6 min.", "r²SCAN+rVV10 single point with band energies (3 atoms, 4,000 k-points, bands at 396 k-points, spin-polarised): 10 s on 16 vCPUs (AMD EPYC).", "Together these used 67 vCPU-minutes."]}}